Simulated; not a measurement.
{"formula": "Tb2Pt7In16", "space_group": "Cmmm", "property": "plasma frequency and Fermi velocity", "method": {"name": "r²SCAN", "program": "Our DFT code and BoltzTraP2 26.3.1", "known_error": "In our tests on 28 metals, its plasma frequencies missed the measured ones by 13% in the median and were mostly too high, most of all in the magnets Fe and FeSn, at 1.7 and 2.6 times the measured."}, "notes": ["BoltzTraP2 interpolated the bands from 1200 irreducible k-points. The sums over the Fermi surface are at 300 K, without spin–orbit coupling. The plasma frequency is Drude's, unscreened. All electrons are taken to have one mean free path λ, which isn't calculated. Correlations that make electrons heavier are left out.", "The remaining notes are on the crystal's structure and ground state.", "Tb is calculated as trivalent, with its 4f electrons held in the core, so their moment and levels are left out. Its PAW file is pslibrary's, regenerated with an added f projector that was set by agreement with VASP.", "The ground state's values with spin–orbit coupling are our DFT code's without it, plus the changes that VASP finds in r²SCAN, since our DFT code can't add it with our PAW files that hold 4f electrons in the core."], "values": {"plasma_frequency_eV": 3.91, "rms_fermi_velocity_1e5_m_per_s": 5.71, "resistivity_times_mean_free_path_1e-16_ohm_m2": 20.2, "lowest_plasma_frequency_eV": 2.55, "highest_plasma_frequency_eV": 5.53, "resistivity_times_mean_free_path_along_best_axis_1e-16_ohm_m2": 10.9, "resistivity_times_mean_free_path_along_worst_axis_1e-16_ohm_m2": 38.5}, "structure": {"cell": {"a": 12.192, "b": 20.182, "c": 4.418}, "sites": [["Tb", "4g", 0.33, 0, 0], ["Pt", "2a", 0, 0, 0], ["Pt", "4i", 0, 0.2246, 0], ["Pt", "8q", 0.2245, 0.3911, 0.5], ["In", "4h", 0.1321, 0, 0.5], ["In", "4j", 0, 0.4271, 0.5], ["In", "8p", 0.1239, 0.3376, 0], ["In", "8p", 0.1299, 0.1131, 0], ["In", "8q", 0.1354, 0.2227, 0.5]], "relaxed_in": "r²SCAN", "starting_structure": "a calculated one from the Materials Project"}, "ground_state": {"method": "r²SCAN", "program": "our DFT code", "energy_above_hull_meV_per_atom": 12, "magnetic_order_without_4f_moments": "none"}, "notes_on_the_results": {"notes": ["The plasma frequency is 5.53 eV along c, 2.97 along a and 2.55 along b, with a root mean square of 3.91. On their own k-mesh, these sums have 0.39 states per eV and atom at the Fermi level.", "The resistivity times λ is 10.9 × 10⁻¹⁶ Ω m² along c, 32.2 along a and 38.5 along b, with a harmonic mean of 20.2."]}, "run_times": {"this_property": ["Our DFT code, r²SCAN single point with band energies, 10 runs (25 atoms, 80 k-points): from 31 s (bands at 33 k-points) to 2.3 min (bands at 320 k-points) on 16 vCPUs (AMD EPYC), summing to 16 min.", "BoltzTraP2, band interpolation and Boltzmann transport, 5 runs (25 atoms, 12 bands): from 4 s (192 irreducible k-points) to 11 s (1,200 irreducible k-points) on 4 vCPUs (AMD EPYC), summing to 31 s.", "Together these used 4.3 vCPU-hours."]}}